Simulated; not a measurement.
{"material": "amorphous SiO₂/largely crystalline HfO₂ with an oxide layer of 75% Rb and 25% Ta", "family": "dipole layers between amorphous silica and largely crystalline hafnia", "design": {"dopant": "Ta", "codopant": "Rb", "share": 75}, "added_cations_1e14_per_cm2": {"Rb": 5.44, "Ta": 1.81}, "method": "Learned potentials made this structure. NEP89 quenched the two films, and PET-MAD relaxed them, and then, with every mass set to 25 u, melted the middle of the stack at 5000 K, held it at 3200 K for 4.5 ps, cooled it to 1400 K in 9 ps and then to 100 K, and relaxed it. r²SCAN at 500 eV (PAW, Γ point, dipole correction) then relaxed it for up to 12 steps, towards 0.12 eV/Å. Atoms tagged 0 stayed where the potentials put them, and those tagged 2 moved as one body. The undoped stacks' and crystalline oxides' values were calculated beforehand in the DFT code, with the same PAW files. A threshold shift is the vacuum step of a blank, which is the same stack with a layer of HfO₂, less this stack's.", "check_against_measurements": "This method missed its check: for six elements, differences between mean shifts were 0.32 V off, where 0.25 was allowed and predicting no change gives 0.44. That supports a large change's direction, and not its size. The other quantities are unchecked. No measured shift was compared for Rb.", "limits": "There is no silicon channel, gate metal or fixed charge, and the layer was put at the interface by hand. The potentials have no explicit long-range electrostatics. PET-MAD's energies favour large dipoles more than r²SCAN's do, so it probably exaggerates differences between layers. The slab's free faces can set its gap. The melt's height is fixed by an assumed volume for each oxide, which the added thickness mostly repeats.", "note": "This is one small glass. Its step scatters from glass to glass by 0.6 to 1.2 V, depending on the layer, so only the mean of many is a prediction. A state's shares are as the DFT code divides it among the atoms, and another division would give other shares.", "zero_of_the_shifts": "The blank only adds HfO₂ to HfO₂, which should shift nothing, yet its vacuum step lies 0.26 ± 0.05 V from that of the stack with no layer, for an unknown cause. So the zero of these shifts is unsure by about that much, and those from the blank were mostly more negative than the measured ones.", "threshold_shift_of_all_cells_V": {"mean": -1.514, "standard_error": 0.102, "cells": 122, "mean_from_the_stack_with_no_layer": -1.242}, "r2SCAN": {"vacuum_step_hafnia_less_silica_eV": 0.587, "slab_gap_eV": 3.443, "highest_filled_state_shares": {"O": 0.95, "Si": 0.0, "Hf": 0.05, "Ta": 0.0, "Rb": 0.0}, "lowest_empty_state_shares": {"O": 0.65, "Si": 0.15, "Hf": 0.01, "Ta": 0.01, "Rb": 0.18}, "threshold_shift_V": -1.816, "largest_force_left_eV_per_angstrom": 0.115, "dopants": {"Rb": {"effective_coordination_number": 5.16, "oxygen_bond_angstrom": 2.886, "share_of_its_oxygens_on_Si": 0.26, "share_of_its_oxygens_on_Hf": 0.65}, "Ta": {"effective_coordination_number": 4.22, "oxygen_bond_angstrom": 1.875, "share_of_its_oxygens_on_Si": 0.11, "share_of_its_oxygens_on_Hf": 0.67}}, "Si_O_Si_bridges": 48, "oxygens_on_one_Si": 1, "O_O_bonds": 0}, "structure_from_the_learned_potentials": {"cell_angstrom": [10.5, 10.5, 30.0], "elements": "O Si O O Si Si O O O O O Si O Si O Si O O Si O O O O Si Si O Si O Si O Si O O O Si Si O O Si O O O Si O Si O Si Si Si O O O Si Si O O O Si O O O O O O O Si O O O O O O O O O Hf Hf O O O O O O O O Hf O O O O O O O Hf O O O O O O Hf Hf O O O O Hf O Hf Hf O O O Hf Hf O O O O Hf O O O Hf O Hf O O O Hf Hf Hf O Hf O Hf O Hf Hf Hf Hf O O Hf O Ta Rb Ta O O O O O Rb Rb Rb Rb O Rb O", "tags": "1000001100100110001011011011110010101011100100010011000011100010000010102122111222221221122212122111122111111221111212211121222222222211112211111111111111111111", "positions_angstrom": [[8.422, 9.394, 9.857], [5.124, 1.172, 6.452], [5.323, 3.706, 8.79], [8.865, 1.651, 6.155], [7.66, 2.62, 6.674], [10.136, 1.412, 7.125], [7.897, 1.287, 12.608], [3.83, 0.534, 10.542], [8.237, 4.099, 6.422], [4.528, 6.225, 8.796], [0.014, 8.517, 12.39], [8.641, 9.618, 8.282], [7.549, 8.554, 5.43], [3.687, 1.125, 12.048], [3.381, 2.726, 12.0], [0.167, 6.698, 8.816], [8.772, 8.165, 7.58], [3.753, 8.69, 9.257], [2.87, 10.003, 9.697], [9.89, 0.076, 8.004], [9.885, 4.152, 10.439], [5.181, 1.072, 12.754], [0.75, 8.021, 8.02], [9.707, 7.306, 11.778], [1.212, 9.752, 12.433], [2.434, 0.303, 8.316], [7.318, 8.636, 10.773], [8.111, 7.637, 11.761], [2.374, 3.555, 11.057], [3.287, 4.512, 10.186], [5.025, 7.752, 8.841], [9.002, 6.321, 5.612], [6.318, 1.79, 10.504], [10.246, 2.674, 8.154], [9.467, 1.547, 12.203], [6.013, 2.256, 8.987], [0.018, 0.466, 12.777], [3.163, 4.462, 7.393], [10.37, 2.748, 9.752], [1.433, 4.435, 12.059], [6.56, 9.786, 11.606], [3.552, 1.296, 6.072], [1.809, 5.321, 7.09], [2.496, 0.416, 12.815], [9.44, 5.14, 6.64], [1.423, 5.681, 8.644], [2.34, 0.419, 6.706], [10.298, 4.418, 12.0], [8.935, 7.883, 5.972], [7.305, 10.165, 7.558], [1.702, 9.603, 10.801], [9.793, 3.071, 12.818], [4.047, 4.688, 8.785], [1.264, 8.144, 6.471], [5.156, 1.198, 8.09], [0.493, 4.634, 6.37], [6.219, 7.838, 9.925], [6.515, 0.877, 11.827], [9.565, 1.602, 10.578], [9.471, 5.82, 8.118], [0.996, 1.225, 6.3], [10.416, 8.448, 5.567], [9.773, 5.837, 12.55], [2.024, 6.709, 6.224], [6.22, 2.295, 5.962], [6.49, 9.203, 6.509], [7.465, 2.416, 8.278], [5.609, 8.139, 7.365], [10.279, 7.047, 10.301], [2.268, 9.375, 6.184], [1.447, 2.588, 10.155], [5.518, 10.246, 5.775], [4.411, 5.059, 24.52], [3.068, 5.096, 20.287], [6.896, 10.307, 22.752], [8.371, 3.308, 24.139], [9.797, 6.78, 20.437], [5.748, 6.793, 19.187], [3.384, 7.239, 18.364], [1.646, 3.304, 22.753], [4.414, 8.556, 24.516], [6.893, 3.309, 22.756], [9.618, 3.316, 22.552], [4.414, 1.558, 24.517], [5.388, 3.373, 19.028], [5.781, 5.059, 23.046], [4.371, 10.31, 22.559], [3.011, 2.695, 18.431], [8.418, 5.307, 20.174], [1.646, 6.804, 22.755], [1.971, 1.552, 24.567], [9.666, 1.56, 24.505], [8.301, 1.544, 20.632], [0.532, 5.055, 23.038], [0.17, 2.885, 18.74], [7.225, 8.559, 24.568], [1.97, 5.052, 24.568], [0.274, 1.522, 20.931], [0.253, 7.137, 18.729], [5.52, 1.56, 20.893], [1.502, 1.462, 19.316], [0.536, 8.554, 23.036], [4.367, 6.81, 22.561], [5.555, 4.997, 20.956], [8.344, 8.321, 20.143], [1.546, 8.802, 16.783], [6.761, 1.57, 19.219], [2.936, 1.62, 20.779], [6.629, 8.806, 19.105], [0.536, 1.554, 23.035], [7.226, 1.557, 24.566], [5.397, 10.424, 18.937], [5.502, 8.683, 20.876], [9.362, 10.248, 20.358], [4.021, 3.383, 20.516], [1.971, 8.556, 24.567], [2.952, 8.503, 20.578], [6.895, 6.807, 22.757], [1.648, 10.305, 22.75], [5.056, 6.722, 17.176], [6.319, 8.302, 17.166], [6.065, 1.967, 17.099], [9.664, 5.06, 24.512], [9.496, 3.303, 20.314], [9.666, 8.556, 24.508], [8.372, 6.806, 24.14], [4.366, 3.313, 22.562], [9.619, 6.809, 22.551], [7.224, 5.057, 24.57], [3.116, 3.304, 24.146], [8.372, 10.306, 24.137], [5.783, 1.557, 23.045], [9.622, 10.308, 22.551], [3.118, 10.304, 24.143], [0.327, 8.616, 20.891], [6.764, 4.922, 19.188], [7.924, 10.399, 18.786], [4.099, 6.8, 20.418], [3.118, 6.804, 24.146], [5.784, 8.558, 23.045], [4.074, 10.339, 20.46], [0.248, 10.307, 18.885], [0.262, 4.996, 20.923], [1.641, 8.625, 18.969], [1.817, 8.954, 13.842], [4.411, 2.925, 17.118], [9.1, 7.656, 16.471], [2.184, 7.854, 15.335], [2.751, 10.385, 18.843], [6.8, 5.53, 17.282], [7.95, 3.244, 18.85], [1.266, 6.314, 15.248], [4.338, 4.763, 16.697], [1.578, 5.01, 17.842], [5.294, 10.302, 15.513], [1.303, 0.927, 15.504], [8.3, 3.377, 16.145], [4.021, 7.43, 15.478], [3.509, 4.692, 14.089], [3.633, 2.206, 15.641]]}, "structure_after_r2SCAN": {"cell_angstrom": [10.5, 10.5, 30.0], "elements": "O Si O O Si Si O O O O O Si O Si O Si O O Si O O O O Si Si O Si O Si O Si O O O Si Si O O Si O O O Si O Si O Si Si Si O O O Si Si O O O Si O O O O O O O Si O O O O O O O O O Hf Hf O O O O O O O O Hf O O O O O O O Hf O O O O O O Hf Hf O O O O Hf O Hf Hf O O O Hf Hf O O O O Hf O O O Hf O Hf O O O Hf Hf Hf O Hf O Hf O Hf Hf Hf Hf O O Hf O Ta Rb Ta O O O O O Rb Rb Rb Rb O Rb O", "tags": "1000001100100110001011011011110010101011100100010011000011100010000010102122111222221221122212122111122111111221111212211121222222222211112211111111111111111111", "positions_angstrom": [[8.422, 9.406, 9.852], [5.124, 1.172, 6.452], [5.323, 3.706, 8.79], [8.865, 1.651, 6.155], [7.66, 2.62, 6.674], [10.136, 1.412, 7.125], [7.875, 1.308, 12.593], [3.84, 0.527, 10.538], [8.237, 4.099, 6.422], [4.528, 6.225, 8.796], [-0.012, 8.55, 12.352], [8.641, 9.618, 8.282], [7.549, 8.554, 5.43], [3.683, 1.15, 12.038], [3.44, 2.757, 11.953], [0.167, 6.698, 8.816], [8.772, 8.165, 7.58], [3.753, 8.69, 9.257], [2.872, 10.007, 9.7], [9.89, 0.076, 8.004], [9.911, 4.171, 10.423], [5.167, 1.065, 12.75], [0.75, 8.021, 8.02], [9.703, 7.317, 11.773], [1.195, 9.792, 12.401], [2.434, 0.303, 8.316], [7.316, 8.649, 10.768], [8.102, 7.631, 11.734], [2.377, 3.557, 11.058], [3.256, 4.526, 10.161], [5.025, 7.752, 8.841], [9.002, 6.321, 5.612], [6.309, 1.796, 10.5], [10.246, 2.674, 8.154], [9.443, 1.565, 12.193], [6.013, 2.256, 8.987], [-0.026, 0.476, 12.76], [3.163, 4.462, 7.393], [10.378, 2.753, 9.756], [1.437, 4.427, 12.065], [6.553, 9.793, 11.593], [3.552, 1.296, 6.072], [1.809, 5.321, 7.09], [2.427, 0.513, 12.749], [9.44, 5.14, 6.64], [1.423, 5.681, 8.644], [2.34, 0.419, 6.706], [10.303, 4.428, 11.994], [8.935, 7.883, 5.972], [7.305, 10.165, 7.558], [1.681, 9.62, 10.764], [9.77, 3.09, 12.796], [4.047, 4.688, 8.785], [1.264, 8.144, 6.471], [5.156, 1.198, 8.09], [0.493, 4.634, 6.37], [6.226, 7.849, 9.909], [6.498, 0.883, 11.83], [9.542, 1.624, 10.565], [9.471, 5.82, 8.118], [0.996, 1.225, 6.3], [10.416, 8.448, 5.567], [9.774, 5.848, 12.535], [2.024, 6.709, 6.224], [6.22, 2.295, 5.962], [6.49, 9.203, 6.509], [7.465, 2.416, 8.278], [5.609, 8.139, 7.365], [10.271, 7.044, 10.292], [2.268, 9.375, 6.184], [1.453, 2.579, 10.16], [5.518, 10.246, 5.775], [4.488, 5.241, 24.389], [3.158, 5.26, 20.15], [6.972, 10.49, 22.621], [8.447, 3.49, 24.008], [9.881, 6.96, 20.319], [5.832, 6.963, 19.057], [3.478, 7.414, 18.226], [1.722, 3.487, 22.622], [4.49, 8.739, 24.386], [6.97, 3.491, 22.626], [9.695, 3.499, 22.421], [4.49, 1.74, 24.386], [5.455, 3.542, 18.876], [5.858, 5.241, 22.916], [4.448, 10.492, 22.429], [3.081, 2.837, 18.254], [8.503, 5.51, 20.005], [1.723, 6.987, 22.625], [2.048, 1.735, 24.436], [9.742, 1.742, 24.374], [8.378, 1.712, 20.498], [0.609, 5.238, 22.908], [0.248, 3.061, 18.607], [7.302, 8.741, 24.437], [2.047, 5.235, 24.438], [0.351, 1.71, 20.796], [0.348, 7.309, 18.61], [5.599, 1.745, 20.756], [1.583, 1.643, 19.194], [0.612, 8.736, 22.905], [4.444, 6.992, 22.43], [5.639, 5.171, 20.82], [8.439, 8.493, 19.992], [1.612, 8.943, 16.657], [6.849, 1.74, 19.095], [3.019, 1.8, 20.644], [6.717, 8.976, 18.985], [0.613, 1.736, 22.904], [7.303, 1.739, 24.436], [5.482, 10.589, 18.799], [5.593, 8.857, 20.743], [9.447, 10.429, 20.224], [4.112, 3.549, 20.403], [2.048, 8.738, 24.436], [3.044, 8.667, 20.452], [6.972, 6.99, 22.626], [1.725, 10.488, 22.619], [5.148, 6.886, 17.053], [6.416, 8.458, 17.04], [6.155, 2.14, 16.952], [9.741, 5.242, 24.382], [9.583, 3.487, 20.189], [9.743, 8.739, 24.377], [8.448, 6.988, 24.009], [4.443, 3.496, 22.431], [9.695, 6.991, 22.42], [7.301, 5.24, 24.439], [3.193, 3.486, 24.015], [8.449, 10.489, 24.006], [5.86, 1.74, 22.914], [9.698, 10.491, 22.42], [3.195, 10.486, 24.012], [0.416, 8.807, 20.75], [6.839, 5.092, 19.063], [8.01, 10.572, 18.652], [4.188, 6.962, 20.3], [3.194, 6.986, 24.015], [5.861, 8.741, 22.914], [4.16, 10.51, 20.334], [0.332, 10.495, 18.744], [0.335, 5.171, 20.782], [1.719, 8.803, 18.87], [1.878, 8.969, 13.714], [4.5, 3.102, 16.983], [9.158, 7.752, 16.469], [2.264, 7.945, 15.254], [2.837, 10.555, 18.717], [6.892, 5.691, 17.148], [8.026, 3.42, 18.744], [1.377, 6.39, 15.174], [4.418, 4.939, 16.56], [1.679, 5.184, 17.762], [5.25, 10.427, 15.578], [1.364, 1.061, 15.548], [8.392, 3.575, 16.092], [4.115, 7.582, 15.35], [3.613, 4.848, 13.984], [3.706, 2.39, 15.498]]}, "run_times": ["melt and quench of 2 cells with the learned potential PET-MAD, 64 runs (160 atoms): 2,483 to 6,581 s each on 4 vCPUs (AMD EPYC, Intel Xeon).", "r²SCAN relaxation, 122 runs (160 atoms): 119 to 1,539 s each on 16 vCPUs (AMD EPYC, Intel Xeon).", "HSE06 single point, 3 runs (160 atoms): 380 to 467 s each on 16 vCPUs (AMD EPYC)."]}